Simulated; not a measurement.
{"material": "GdB₂ on Ge(001)", "family": "metallic compounds on silicon and germanium", "design": {"semiconductor": "Ge", "face": "(001)", "contact": "GdB2"}, "name": "GdB₂ on Ge(001)", "semiconductor": "Ge", "semiconductor_face": "(001)", "contact": "GdB2", "contact_structure": "relaxed from COD 1510702", "contact_space_group": "P6/mmm", "spin": "none, so any magnetic order is left out", "terminating_element": null, "segregated_element": null, "method": "Periodic cells of alternating semiconductor and contact, each with two interfaces and its own orientation of the contact, which takes the strain. The learned potential PET-MAD chose each cell's endings and arrangement. Our DFT code then relaxed all but the semiconductor's middle in r²SCAN (PAW, 480 eV). A barrier joins r²SCAN's Fermi level to the bulk's HSE06 band edges through the electrostatic potential in that middle, with spin–orbit coupling in the valence edge. It and the interface energy are means of the cell's two interfaces. The interface energy is against the bulk semiconductor and the strained contact, whose strain energy is the learned potential's, at the chemical potentials given, which are in the middle of any range that is left free, and against the pure element for any added atoms. That with no reservoir has each cell at the potentials that favour it least, of those that the two crystals allow. A relaxation has settled once its forces are under 0.12 eV/Å and the next step promises under 0.03 eV, or once they are under 0.35 eV/Å and two steps have gained under 0.03 eV.", "check_against_measurements": {"summary": "This method failed its comparison with measurements on such contacts. Against published barriers of 12 compound contacts on Si and Ge, half of them sputtered nitrides and most with one reading, it was 0.30 eV off (root mean square). The difference between two contacts was 0.36 eV off, which is worse than the 0.26 eV of predicting none, and had the right sign in only 7 of 18 pairs that differ by 0.2 eV or more. Three of the nitrides, including the worst miss, had an amorphous layer at the interface, which the calculation lacks, but it fails without them too. SiGe and interface energies are unchecked. So these values are this method's, and aren't known to be a real contact's.", "properties": {}}, "known_limit": "In the comparison with measurements, six of the seven contacts on Ge whose electron barriers were calculated under 0.35 eV measure 0.49 to 0.60 eV. So a low calculated electron barrier on Ge, or a high one for holes, is probably not a real contact's. Where our DFT code holds a lanthanide's 4f shell in the core, it uses pslibrary's PAW files with an added f projector. That projector was set by agreement with VASP, so a repeat in VASP isn't wholly independent.", "notes": ["with one cell, the barrier is that of the arrangement found, and another search could give a different one", "the 4f electrons of Gd are held in the core, as for a trivalent atom", "every interface is clean and at 0 K; the search lets the outer 3 to 4 Å of each crystal mix, which for a reactive metal can take up most or all of the contact, as that may be only 11 Å thick", "the search is short and can miss the lowest arrangement, and the barriers have no image lowering or band bending", "the k-mesh is shifted to leave out the zone's centre, so states at a band's very edge aren't sampled; a negative barrier means that the Fermi level lies in the band, and its size is rough", "VASP supplied the band edges' small steps from the k-mesh to the true extrema, and the spin–orbit shift", "the learned potential was given Y in place of Gd"], "caution": "Some of these results are doubtful; see the notes after them.", "electron_barrier_eV": 0.18, "hole_barrier_eV": 0.47, "hse06_band_gap_eV": 0.65, "interface_energy_J_per_m2": 0.58, "interface_energy_with_no_reservoir_J_per_m2": 1.58, "values_are": "means over the cells", "cells_without_a_result": 0, "barrier_standard_error_eV": 0.14, "barrier_standard_error_is": "from the 0.14 eV by which such a contact's cells usually scatter", "chemical_potentials_against_the_elements_eV": {"Ge": 0.0, "Gd": -0.86, "B": -0.43}, "cells": [{"contact_face": "(0001)", "contact_strains_percent": [2.8, -1.1], "area_angstrom2": 48.3, "formula": "B30Gd22Ge48", "electron_barrier_eV": 0.18, "hole_barrier_eV": 0.47, "interface_energy_J_per_m2": 0.58, "depth_of_the_deepest_atom_whose_bonding_differs_from_the_bulks_angstrom": 4.2, "k_mesh": [6, 4, 1], "largest_force_eV_per_angstrom": 0.055, "relaxation_settled": true, "thickest_mixed_layer_angstrom": 0.9, "contact_atoms": 52, "contact_atoms_over_3.6_angstrom_from_the_semiconductors": 40, "structure_from_the_learned_potential": {"lattice_angstrom": [[4.013, 4.013, 0.0], [-8.027, 4.013, 0.0], [-1.215, -0.799, 37.937]], "species": ["B", "B", "B", "B", "B", "B", "B", "B", "B", "B", "Gd", "Gd", "Gd", "Gd", "Gd", "Ge", "Ge", "Ge", "Gd", "Ge", "Ge", "Ge", "Ge", "Ge", "Ge", "Ge", "Ge", "Ge", "Ge", "Ge", "Ge", "Ge", "Ge", "Ge", "Ge", "Ge", "Ge", "Ge", "Ge", "Ge", "Ge", "Ge", "Ge", "Ge", "Ge", "Ge", "Ge", "Ge", "Ge", "Ge", "Ge", "Ge", "Ge", "Ge", "Ge", "Ge", "Ge", "Ge", "Ge", "Ge", "Ge", "Gd", "Ge", "Ge", "Ge", "Gd", "Gd", "Gd", "Gd", "Gd", "B", "B", "B", "B", "B", "B", "B", "B", "B", "B", "Gd", "Gd", "Gd", "Gd", "Gd", "B", "B", "B", "B", "B", "B", "B", "B", "B", "B", "Gd", "Gd", "Gd", "Gd", "Gd"], "cartesian_positions_angstrom": [[-2.227, 7.04, -14.416], [-4.949, 4.327, -14.408], [-1.697, 5.147, -14.403], [-5.48, 6.252, -14.399], [-3.022, 3.803, -14.396], [-4.159, 7.57, -14.392], [-2.513, 1.935, -14.372], [0.696, 2.742, -14.372], [-0.643, 1.415, -14.37], [0.187, 4.637, -14.364], [-3.587, 5.686, -12.672], [-6.782, 4.874, -12.55], [-4.402, 2.488, -12.523], [-1.169, 3.301, -12.534], [2.044, 4.078, -12.414], [-5.102, 5.978, -10.24], [-2.598, 2.019, -10.2], [-2.364, 6.028, -10.071], [0.141, 2.064, -9.185], [2.121, 4.039, -8.722], [-5.878, 3.964, -8.66], [-2.117, 4.015, -8.668], [0.006, 4.073, -7.153], [-7.939, 4.024, -7.113], [-3.99, 3.981, -7.106], [-4.017, 6.01, -5.707], [0.006, 2.039, -5.688], [0.003, 6.024, -5.674], [-2.007, 2.007, -4.257], [-2.007, 6.02, -4.257], [-6.02, 6.02, -4.257], [-2.007, 4.013, -2.838], [-6.02, 4.013, -2.838], [2.007, 4.013, -2.838], [0.0, 0.0, -1.419], [0.0, 4.013, -1.419], [-4.013, 4.013, -1.419], [0.0, 2.007, 0.0], [0.0, 6.02, 0.0], [-4.013, 6.02, 0.0], [-2.007, 6.02, 1.419], [2.007, 2.007, 1.419], [-2.007, 2.007, 1.419], [-6.02, 4.013, 2.838], [2.007, 4.013, 2.838], [-2.007, 4.013, 2.838], [0.0, 4.013, 4.257], [-4.013, 4.013, 4.257], [-8.027, 4.013, 4.257], [-0.027, 6.016, 5.691], [-4.011, 6.03, 5.685], [-0.004, 2.001, 5.678], [-2.018, 2.001, 7.093], [2.006, 2.034, 7.107], [-2.026, 6.0, 7.148], [-5.944, 4.022, 8.536], [-2.006, 3.965, 8.534], [1.986, 4.064, 8.574], [-3.892, 3.951, 10.095], [-0.13, 4.002, 10.093], [-7.938, 4.036, 10.133], [-5.889, 6.061, 10.624], [-0.385, 6.01, 11.503], [-0.597, 2.005, 11.624], [-3.102, 6.002, 11.663], [0.02, 0.067, 13.86], [-2.412, 2.487, 13.955], [0.819, 3.3, 13.97], [-4.785, 4.876, 13.987], [-1.597, 5.689, 14.107], [2.177, 4.638, 15.796], [1.351, 1.416, 15.803], [2.687, 2.742, 15.804], [-0.523, 1.936, 15.804], [-6.18, 3.559, 15.825], [-1.032, 3.804, 15.828], [-3.488, 6.254, 15.831], [0.294, 5.148, 15.833], [-2.956, 4.327, 15.84], [-4.247, 3.028, 15.848], [-4.81, 4.892, 17.764], [-1.593, 5.691, 17.768], [0.821, 3.285, 17.756], [0.009, 0.078, 17.756], [-2.39, 2.48, 17.766], [-4.254, 3.026, 19.685], [-1.043, 3.829, 19.685], [1.361, 1.422, 19.684], [-3.454, 6.237, 19.683], [2.164, 4.632, 19.684], [-2.94, 4.346, 19.684], [0.274, 5.15, 19.685], [2.679, 2.741, 19.684], [-6.152, 3.543, 19.683], [-0.529, 1.94, 19.684], [-4.803, 4.89, 21.603], [-1.586, 5.693, 21.606], [0.814, 3.29, 21.617], [0.007, 0.078, 21.61], [-2.387, 2.483, 21.617]]}, "structure_relaxed_in_r2scan": {"lattice_angstrom": [[4.013, 4.013, 0.0], [-8.027, 4.013, 0.0], [-1.208, -0.784, 38.061]], "species": ["B", "B", "B", "B", "B", "B", "B", "B", "B", "B", "Gd", "Gd", "Gd", "Gd", "Gd", "Ge", "Ge", "Ge", "Gd", "Ge", "Ge", "Ge", "Ge", "Ge", "Ge", "Ge", "Ge", "Ge", "Ge", "Ge", "Ge", "Ge", "Ge", "Ge", "Ge", "Ge", "Ge", "Ge", "Ge", "Ge", "Ge", "Ge", "Ge", "Ge", "Ge", "Ge", "Ge", "Ge", "Ge", "Ge", "Ge", "Ge", "Ge", "Ge", "Ge", "Ge", "Ge", "Ge", "Ge", "Ge", "Ge", "Gd", "Ge", "Ge", "Ge", "Gd", "Gd", "Gd", "Gd", "Gd", "B", "B", "B", "B", "B", "B", "B", "B", "B", "B", "Gd", "Gd", "Gd", "Gd", "Gd", "B", "B", "B", "B", "B", "B", "B", "B", "B", "B", "Gd", "Gd", "Gd", "Gd", "Gd"], "cartesian_positions_angstrom": [[-2.258, 7.019, -14.415], [-4.975, 4.299, -14.398], [-1.712, 5.109, -14.405], [-5.504, 6.22, -14.386], [-3.04, 3.764, -14.395], [-4.169, 7.544, -14.386], [-2.531, 1.916, -14.369], [0.678, 2.709, -14.363], [-0.647, 1.394, -14.364], [0.166, 4.604, -14.368], [-3.598, 5.656, -12.659], [-6.783, 4.83, -12.498], [-4.433, 2.446, -12.522], [-1.206, 3.284, -12.51], [2.027, 4.071, -12.448], [-5.049, 6.156, -10.148], [-2.657, 1.941, -10.119], [-2.441, 6.115, -10.025], [0.139, 2.106, -9.271], [2.135, 4.075, -8.609], [-5.911, 4.043, -8.631], [-2.106, 4.026, -8.706], [-0.003, 4.046, -7.117], [-7.929, 4.051, -7.049], [-3.98, 3.996, -7.135], [-4.017, 6.001, -5.698], [0.004, 2.049, -5.652], [0.007, 6.041, -5.686], [-2.007, 2.007, -4.257], [-2.007, 6.02, -4.257], [-6.02, 6.02, -4.257], [-2.007, 4.013, -2.838], [-6.02, 4.013, -2.838], [2.007, 4.013, -2.838], [0.0, 0.0, -1.419], [0.0, 4.013, -1.419], [-4.013, 4.013, -1.419], [0.0, 2.007, 0.0], [0.0, 6.02, 0.0], [-4.013, 6.02, 0.0], [-2.007, 6.02, 1.419], [2.007, 2.007, 1.419], [-2.007, 2.007, 1.419], [-6.02, 4.013, 2.838], [2.007, 4.013, 2.838], [-2.007, 4.013, 2.838], [0.0, 4.013, 4.257], [-4.013, 4.013, 4.257], [-8.027, 4.013, 4.257], [-0.01, 6.018, 5.688], [-3.995, 6.025, 5.665], [-0.004, 2.006, 5.67], [-2.002, 2.026, 7.102], [2.019, 2.048, 7.052], [-2.012, 5.999, 7.125], [-5.921, 4.055, 8.458], [-1.977, 3.991, 8.552], [2.003, 4.039, 8.522], [-3.908, 4.041, 10.046], [-0.098, 4.022, 10.112], [-7.901, 4.077, 10.013], [-5.883, 6.119, 10.681], [-0.435, 6.107, 11.432], [-0.656, 1.941, 11.523], [-3.045, 6.168, 11.553], [0.011, 0.072, 13.851], [-2.429, 2.46, 13.922], [0.795, 3.302, 13.904], [-4.784, 4.846, 13.906], [-1.596, 5.674, 14.064], [2.167, 4.62, 15.769], [1.353, 1.41, 15.764], [2.679, 2.726, 15.764], [-0.528, 1.934, 15.769], [-6.184, 3.549, 15.788], [-1.037, 3.78, 15.796], [-3.504, 6.239, 15.786], [0.291, 5.125, 15.805], [-2.972, 4.314, 15.797], [-4.267, 3.021, 15.819], [-4.822, 4.876, 17.786], [-1.606, 5.68, 17.789], [0.814, 3.274, 17.78], [0.006, 0.062, 17.779], [-2.395, 2.465, 17.786], [-4.264, 3.012, 19.735], [-1.052, 3.817, 19.734], [1.346, 1.412, 19.737], [-3.466, 6.223, 19.735], [2.155, 4.624, 19.734], [-2.949, 4.332, 19.736], [0.268, 5.138, 19.73], [2.67, 2.727, 19.736], [-6.162, 3.528, 19.735], [-0.535, 1.926, 19.736], [-4.818, 4.876, 21.676], [-1.592, 5.674, 21.679], [0.811, 3.276, 21.687], [-0.004, 0.062, 21.681], [-2.396, 2.473, 21.689]]}}], "notes_on_the_results": {"notes": ["at electron barriers under 0.28 eV the Fermi level is inside r²SCAN's own conduction band, whose electrons may hold the barrier up", "the search could add or remove atoms at the chemical potentials given, as if from a reservoir, and the interface energy includes what that gained; had the two crystals been their only source, with pure elements left over, the same cells would give 1.58 J/m², or less if those elements reacted in turn"]}, "run_times": ["structure search with the learned potential PET-MAD, 2 runs (100 to 172 atoms): 777 to 1,220 s each on 16 vCPUs (AMD EPYC).", "r²SCAN relaxation in our DFT code (100 atoms): 491 s on 16 vCPUs (AMD EPYC).", "r²SCAN single point in our DFT code (100 atoms): 588 s on 16 vCPUs (Intel Xeon)."]}